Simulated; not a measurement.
{"formula": "Tl2LaCeSe4", "space_group": "P2/m", "property": "electric field gradients and quadrupole couplings", "method": {"name": "r²SCAN+rVV10", "program": "dft", "known_error": "In our tests on 74 crystals, none a known magnet or with a U, 83 quadrupole couplings lay typically 10% from the measured ones, but small ones can be far off, and in four salts with nearly degenerate d orbitals Fe's Mössbauer splittings were mostly 1.6 to 3 times too large."}, "notes": ["The gradients are for atoms at rest. Vzz is the tensor's principal value of largest size. A coupling is the size of eQVzz/h, for the isotope's tabulated quadrupole moment Q (Stone, IAEA, INDC(NDS)-0833, 2021). A site's number counts its element's sites in the structure's order.", "Spin–orbit coupling is left out, which can move the gradients at and beside Tl and Ce. In our tests it moved some heavy elements' by next to nothing, and Bi's in Bi₂Se₃ by over half.", "We haven't compared a gradient at Tl1 and Tl2 with measurement, so the known error doesn't cover it.", "The gradients are those of the magnetic state, whose order, uneven filling of the orbitals or slight distortion can give a site a gradient or an asymmetry that the structure's symmetry forbids. Where it makes a site's atoms differ, the largest is given. An NQR line leaves out the hyperfine field of that order, which would split it.", "The remaining notes are on the crystal's structure and ground state.", "r²SCAN leaves the 4f electron of trivalent Ce at the Fermi level, which can make an insulator a metal. A partly filled 4f shell has several states in r²SCAN, and a calculation can end in one that is up to 0.1 eV per atom above the lowest.", "The ground state leaves out spin–orbit coupling, which may narrow or close its gap.", "r²SCAN+rVV10 can choose the wrong magnetic order, or give one to a crystal that really has none."], "caution": "The crystal's structure or ground state is in some doubt; see the notes after the results.", "structure": {"cell": {"a": 7.555, "b": 4.362, "c": 8.016, "beta": 108.31}, "sites": [["Tl", "1a", 0, 0, 0], ["Tl", "1e", 0.5, 0.5, 0], ["La", "1f", 0, 0.5, 0.5], ["Ce", "1g", 0.5, 0, 0.5], ["Se", "2m", 0.2406, 0, 0.7144], ["Se", "2n", 0.2646, 0.5, 0.2866]], "relaxed_in": "r²SCAN+rVV10", "starting_structure": "a calculated one from the Alexandria database"}, "values": {"sites": {"Tl1": {"Vzz_1e21_V_per_m2": -4.37, "asymmetry": 0.02}, "Tl2": {"Vzz_1e21_V_per_m2": -4.5, "asymmetry": 0.04}, "La": {"Vzz_1e21_V_per_m2": 3.72, "asymmetry": 0.11, "Vzz_axis": "at 54° to its shortest bond (to Se)", "isotope": "139La", "quadrupole_coupling_size_MHz": 18.5, "highest_NQR_line_MHz": 3.97}, "Ce": {"Vzz_1e21_V_per_m2": null}, "Se1": {"Vzz_1e21_V_per_m2": 2.63, "asymmetry": 0.19}, "Se2": {"Vzz_1e21_V_per_m2": 2.43, "asymmetry": 0.22}}}, "ground_state": {"method": "r²SCAN+rVV10", "program": "dft", "energy_above_hull_meV_per_atom": 0, "magnetic_order": "ferromagnetic", "kind_of_order_is_decided_in_this_method": false}, "notes_on_the_results": {"notes": ["In 10²¹ V/m², Vzz comes out as +2.73 (asymmetry 0.01) at Ce. That isn't given as a value, since the f shell may be partly filled, and this calculation can't be relied on for which of its orbitals are filled.", "The remaining notes are on the crystal's structure and ground state.", "The magnetic order is undecided, since the lowest states are too close to rank with confidence.", "The magnetic order is in doubt, since the runs that ranked the orders may have filled the orbitals differently.", "Beside the open 4f shell of trivalent Ce, the gap in r²SCAN+rVV10 usually opens at the 4f levels, and one of this size was typically a third of HSE06's in our tests."]}, "run_times": {"this_property": ["r²SCAN+rVV10 single point with electric field gradients (8 atoms, 144 k-points, spin-polarised): 60 s on 16 vCPUs (Intel Xeon)."]}}